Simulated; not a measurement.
{"material": "amorphous Y₀.₇B₀.₃O₁.₀₉N₀.₂₇ on 4H-SiC", "family": "amorphous insulators on GaN and silicon carbide", "design": {"channel": "4H-SiC", "host": "Y", "guest": "B", "share": 0.3, "nitrogen": 0.2}, "what": "one periodic stack of amorphous Y₀.₇B₀.₃O₁.₀₉N₀.₂₇ and 4H-SiC(0001), with two interfaces", "formula": "Y31B13C120H24N14O57Si120", "method": "Quenched from the melt with the learned potential PET-MAD, and partly relaxed in r²SCAN with the channel's inner planes held. The barriers use this stack's line-up, HSE06 edges for the channel, and dielectric-dependent PBE0 edges for the vibrating glass. The channel is two mirrored halves, whose backs are capped with hydrogen and face each other across a gap.", "check_against_measurements": {"summary": "Barriers for holes were compared with 18 photoemission values from three groups, mostly of simple oxides on GaN. A change of insulator within one group's values was 0.63 eV off, against 1.03 eV for predicting no change, but among the metal oxides alone it was hardly better than predicting no change. Barriers for electrons failed the same check (1.6 eV off, no better than no change), and oxynitrides, the interface's own dipole and the other properties are unchecked.", "properties": {"barrier for holes": {"bar": "missed, with an error in a change of 0.63 eV, where 0.5 was allowed and predicting no change gives 1.03", "least_change_taken_as_resolved": "0.65 eV"}}, "failed": {"barrier for electrons": "an error in a change of 1.63 eV, against a bar of 0.50 and 1.60 for predicting no change"}}, "known_limit": "Against 12 measured cases on GaN and SiC, ten of this method's conduction edges were within about 0.8 eV, as often high as low. MgO's was about 3 eV too low, and that of an oxide of Al and Ti 1.5 eV too high. So a change in the barrier for electrons between insulators was no better than predicting none.", "caveats": ["By our own rule, a cell is partly crystallised if its cations' strongest Bragg peak is over half a perfect crystal's. Glassy ones have 0.15 to 0.4 of it, and some lie between.", "The hybrid's gaps of these glasses can miss those of real films by about 2 eV either way. Silica's is 9.9 eV against a measured 8.9 (Afanas'ev and Stesmans, 2000), and MgO's barriers on GaN are 2.3 eV for holes and 0.1 for electrons, against a measured 1.2 and 2.8 (Supardan and colleagues, 2019)."], "quench_ps": 13.8, "partly_crystallised": false, "strongest_bragg_peak_of_the_cations": 0.266, "barriers_ev": {"electrons": 0.201, "holes": 1.782}, "r2scan_gap_at_one_k_point_ev": 0.971, "largest_force_left_ev_angstrom": 0.092, "structure_from_learned_potential": {"lattice_angstrom": [[9.228, 5.328, 0.0], [-9.228, 5.328, 0.0], [0.0, 0.0, 46.117]], "sites_fractional": [["Si", 0.003, 0.5027, 0.5958], ["Si", 0.1686, 0.8387, 0.5916], ["Si", 0.0016, 0.0055, 0.595], ["Si", 0.1709, 0.335, 0.5943], ["Si", 0.3359, 0.6689, 0.5938], ["Si", 0.3335, 0.1675, 0.5925], ["Si", 0.4976, 0.5018, 0.5957], ["Si", 0.6683, 0.8412, 0.5966], ["Si", 0.4933, 0.0014, 0.5944], ["Si", 0.6647, 0.336, 0.5964], ["Si", 0.8383, 0.6728, 0.5955], ["Si", 0.836, 0.1698, 0.5959], ["C", 0.167, 0.6688, 0.581], ["C", 0.3338, 0.0028, 0.5786], ["C", 0.1681, 0.1682, 0.5802], ["C", 0.334, 0.5028, 0.58], ["C", 0.5013, 0.8385, 0.5812], ["C", 0.5008, 0.3356, 0.581], ["C", 0.6686, 0.6717, 0.5826], ["C", 0.8342, 0.0039, 0.5814], ["C", 0.6656, 0.1683, 0.5828], ["C", 0.8339, 0.5015, 0.5824], ["C", 0.001, 0.8376, 0.5803], ["C", 0.0014, 0.3361, 0.5814], ["Si", 0.1663, 0.6662, 0.5397], ["Si", 0.3337, 0.0005, 0.5386], ["Si", 0.1667, 0.1668, 0.5395], ["Si", 0.3335, 0.5004, 0.5397], ["Si", 0.5007, 0.8344, 0.54], ["Si", 0.5005, 0.334, 0.54], ["Si", 0.6671, 0.6679, 0.5408], ["Si", 0.8332, 0.0005, 0.5403], ["Si", 0.6664, 0.1669, 0.5405], ["Si", 0.8331, 0.4999, 0.5405], ["Si", 0.9996, 0.8341, 0.5396], ["Si", 0.0, 0.3338, 0.5402], ["C", 0.1667, 0.5, 0.5261], ["C", 0.3333, 0.8333, 0.5261], ["C", 0.1667, 1.0, 0.5261], ["C", 0.3333, 0.3333, 0.5261], ["C", 0.5, 0.6667, 0.5261], ["C", 0.5, 0.1667, 0.5261], ["C", 0.6667, 0.5, 0.5261], ["C", 0.8333, 0.8333, 0.5261], ["C", 0.6667, 1.0, 0.5261], ["C", 0.8333, 0.3333, 0.5261], ["C", 0.0, 0.6667, 0.5261], ["C", 0.0, 0.1667, 0.5261], ["Si", 0.1667, 0.5, 0.485], ["Si", 0.3333, 0.8333, 0.485], ["Si", 0.1667, 1.0, 0.485], ["Si", 0.3333, 0.3333, 0.485], ["Si", 0.5, 0.6667, 0.485], ["Si", 0.5, 0.1667, 0.485], ["Si", 0.6667, 0.5, 0.485], ["Si", 0.8333, 0.8333, 0.485], ["Si", 0.6667, 1.0, 0.485], ["Si", 0.8333, 0.3333, 0.485], ["Si", 0.0, 0.6667, 0.485], ["Si", 0.0, 0.1667, 0.485], ["C", 0.1667, 0.6667, 0.4714], ["C", 0.3333, 0.0, 0.4714], ["C", 0.1667, 0.1667, 0.4714], ["C", 0.3333, 0.5, 0.4714], ["C", 0.5, 0.8333, 0.4714], ["C", 0.5, 0.3333, 0.4714], ["C", 0.6667, 0.6667, 0.4714], ["C", 0.8333, 0.0, 0.4714], ["C", 0.6667, 0.1667, 0.4714], ["C", 0.8333, 0.5, 0.4714], ["C", 0.0, 0.8333, 0.4714], ["C", 0.0, 0.3333, 0.4714], ["Si", 0.1667, 0.6667, 0.4304], ["Si", 0.3333, 0.0, 0.4304], ["Si", 0.1667, 0.1667, 0.4304], ["Si", 0.3333, 0.5, 0.4304], ["Si", 0.5, 0.8333, 0.4304], ["Si", 0.5, 0.3333, 0.4304], ["Si", 0.6667, 0.6667, 0.4304], ["Si", 0.8333, 0.0, 0.4304], ["Si", 0.6667, 0.1667, 0.4304], ["Si", 0.8333, 0.5, 0.4304], ["Si", 0.0, 0.8333, 0.4304], ["Si", 0.0, 0.3333, 0.4304], ["C", 1.0, 0.5, 0.4169], ["C", 0.1667, 0.8333, 0.4169], ["C", 0.0, 0.0, 0.4169], ["C", 0.1667, 0.3333, 0.4169], ["C", 0.3333, 0.6667, 0.4169], ["C", 0.3333, 0.1667, 0.4169], ["C", 0.5, 0.5, 0.4169], ["C", 0.6667, 0.8333, 0.4169], ["C", 0.5, 1.0, 0.4169], ["C", 0.6667, 0.3333, 0.4169], ["C", 0.8333, 0.6667, 0.4169], ["C", 0.8333, 0.1667, 0.4169], ["Si", 1.0, 0.5, 0.3758], ["Si", 0.1667, 0.8333, 0.3758], ["Si", 0.0, 0.0, 0.3758], ["Si", 0.1667, 0.3333, 0.3758], ["Si", 0.3333, 0.6667, 0.3758], ["Si", 0.3333, 0.1667, 0.3758], ["Si", 0.5, 0.5, 0.3758], ["Si", 0.6667, 0.8333, 0.3758], ["Si", 0.5, 1.0, 0.3758], ["Si", 0.6667, 0.3333, 0.3758], ["Si", 0.8333, 0.6667, 0.3758], ["Si", 0.8333, 0.1667, 0.3758], ["C", 0.1667, 0.6667, 0.3622], ["C", 0.3333, 0.0, 0.3622], ["C", 0.1667, 0.1667, 0.3622], ["C", 0.3333, 0.5, 0.3622], ["C", 0.5, 0.8333, 0.3622], ["C", 0.5, 0.3333, 0.3622], ["C", 0.6667, 0.6667, 0.3622], ["C", 0.8333, 0.0, 0.3622], ["C", 0.6667, 0.1667, 0.3622], ["C", 0.8333, 0.5, 0.3622], ["C", 0.0, 0.8333, 0.3622], ["C", 0.0, 0.3333, 0.3622], ["H", 0.1667, 0.6667, 0.339], ["H", 0.3333, 0.0, 0.339], ["H", 0.1667, 0.1667, 0.339], ["H", 0.3333, 0.5, 0.339], ["H", 0.5, 0.8333, 0.339], ["H", 0.5, 0.3333, 0.339], ["H", 0.6667, 0.6667, 0.339], ["H", 0.8333, 0.0, 0.339], ["H", 0.6667, 0.1667, 0.339], ["H", 0.8333, 0.5, 0.339], ["H", 0.0, 0.8333, 0.339], ["H", 0.0, 0.3333, 0.339], ["Si", 0.0004, 0.5028, 0.9975], ["Si", 0.1662, 0.8336, 0.9988], ["Si", 0.9998, 0.0017, 0.0018], ["Si", 0.1655, 0.3355, 1.0], ["Si", 0.3338, 0.6707, 0.9991], ["Si", 0.325, 0.1648, 0.9999], ["Si", 0.4969, 0.499, 0.0081], ["Si", 0.6641, 0.8349, 0.0], ["Si", 0.4951, 0.005, 0.9991], ["Si", 0.6639, 0.3453, 0.996], ["Si", 0.8416, 0.6746, 0.0012], ["Si", 0.8284, 0.1691, 0.998], ["C", 0.1659, 0.6674, 0.013], ["C", 0.3294, 0.0006, 0.0136], ["C", 0.1641, 0.1697, 0.0147], ["C", 0.3321, 0.5032, 0.014], ["C", 0.4997, 0.8376, 0.0131], ["C", 0.496, 0.3315, 0.0139], ["C", 0.6667, 0.6676, 0.0135], ["C", 0.8303, 0.0021, 0.0132], ["C", 0.6644, 0.1739, 0.0114], ["C", 0.8337, 0.5029, 0.0126], ["C", 0.0039, 0.8379, 0.0149], ["C", 0.997, 0.3346, 0.0125], ["Si", 0.1662, 0.6669, 0.0539], ["Si", 0.3321, 0.9994, 0.0543], ["Si", 0.166, 0.1669, 0.0549], ["Si", 0.3322, 0.5004, 0.0554], ["Si", 0.4999, 0.8349, 0.0542], ["Si", 0.4997, 0.3318, 0.0552], ["Si", 0.6673, 0.6673, 0.0554], ["Si", 0.8326, 0.0012, 0.0544], ["Si", 0.6668, 0.1687, 0.0533], ["Si", 0.8339, 0.4997, 0.0538], ["Si", 0.0017, 0.834, 0.0551], ["Si", 0.9987, 0.3332, 0.0538], ["C", 0.1667, 0.5, 0.0681], ["C", 0.3333, 0.8333, 0.0681], ["C", 0.1667, 1.0, 0.0681], ["C", 0.3333, 0.3333, 0.0681], ["C", 0.5, 0.6667, 0.0681], ["C", 0.5, 0.1667, 0.0681], ["C", 0.6667, 0.5, 0.0681], ["C", 0.8333, 0.8333, 0.0681], ["C", 0.6667, 1.0, 0.0681], ["C", 0.8333, 0.3333, 0.0681], ["C", 0.0, 0.6667, 0.0681], ["C", 0.0, 0.1667, 0.0681], ["Si", 0.1667, 0.5, 0.1092], ["Si", 0.3333, 0.8333, 0.1092], ["Si", 0.1667, 1.0, 0.1092], ["Si", 0.3333, 0.3333, 0.1092], ["Si", 0.5, 0.6667, 0.1092], ["Si", 0.5, 0.1667, 0.1092], ["Si", 0.6667, 0.5, 0.1092], ["Si", 0.8333, 0.8333, 0.1092], ["Si", 0.6667, 1.0, 0.1092], ["Si", 0.8333, 0.3333, 0.1092], ["Si", 0.0, 0.6667, 0.1092], ["Si", 0.0, 0.1667, 0.1092], ["C", 0.1667, 0.6667, 0.1229], ["C", 0.3333, 0.0, 0.1229], ["C", 0.1667, 0.1667, 0.1229], ["C", 0.3333, 0.5, 0.1229], ["C", 0.5, 0.8333, 0.1229], ["C", 0.5, 0.3333, 0.1229], ["C", 0.6667, 0.6667, 0.1229], ["C", 0.8333, 0.0, 0.1229], ["C", 0.6667, 0.1667, 0.1229], ["C", 0.8333, 0.5, 0.1229], ["C", 0.0, 0.8333, 0.1229], ["C", 0.0, 0.3333, 0.1229], ["Si", 0.1667, 0.6667, 0.1638], ["Si", 0.3333, 0.0, 0.1638], ["Si", 0.1667, 0.1667, 0.1638], ["Si", 0.3333, 0.5, 0.1638], ["Si", 0.5, 0.8333, 0.1638], ["Si", 0.5, 0.3333, 0.1638], ["Si", 0.6667, 0.6667, 0.1638], ["Si", 0.8333, 0.0, 0.1638], ["Si", 0.6667, 0.1667, 0.1638], ["Si", 0.8333, 0.5, 0.1638], ["Si", 0.0, 0.8333, 0.1638], ["Si", 0.0, 0.3333, 0.1638], ["C", 1.0, 0.5, 0.1773], ["C", 0.1667, 0.8333, 0.1773], ["C", 0.0, 0.0, 0.1773], ["C", 0.1667, 0.3333, 0.1773], ["C", 0.3333, 0.6667, 0.1773], ["C", 0.3333, 0.1667, 0.1773], ["C", 0.5, 0.5, 0.1773], ["C", 0.6667, 0.8333, 0.1773], ["C", 0.5, 1.0, 0.1773], ["C", 0.6667, 0.3333, 0.1773], ["C", 0.8333, 0.6667, 0.1773], ["C", 0.8333, 0.1667, 0.1773], ["Si", 1.0, 0.5, 0.2184], ["Si", 0.1667, 0.8333, 0.2184], ["Si", 0.0, 0.0, 0.2184], ["Si", 0.1667, 0.3333, 0.2184], ["Si", 0.3333, 0.6667, 0.2184], ["Si", 0.3333, 0.1667, 0.2184], ["Si", 0.5, 0.5, 0.2184], ["Si", 0.6667, 0.8333, 0.2184], ["Si", 0.5, 1.0, 0.2184], ["Si", 0.6667, 0.3333, 0.2184], ["Si", 0.8333, 0.6667, 0.2184], ["Si", 0.8333, 0.1667, 0.2184], ["C", 0.1667, 0.6667, 0.2321], ["C", 0.3333, 0.0, 0.2321], ["C", 0.1667, 0.1667, 0.2321], ["C", 0.3333, 0.5, 0.2321], ["C", 0.5, 0.8333, 0.2321], ["C", 0.5, 0.3333, 0.2321], ["C", 0.6667, 0.6667, 0.2321], ["C", 0.8333, 0.0, 0.2321], ["C", 0.6667, 0.1667, 0.2321], ["C", 0.8333, 0.5, 0.2321], ["C", 0.0, 0.8333, 0.2321], ["C", 0.0, 0.3333, 0.2321], ["H", 0.1667, 0.6667, 0.2553], ["H", 0.3333, 0.0, 0.2553], ["H", 0.1667, 0.1667, 0.2553], ["H", 0.3333, 0.5, 0.2553], ["H", 0.5, 0.8333, 0.2553], ["H", 0.5, 0.3333, 0.2553], ["H", 0.6667, 0.6667, 0.2553], ["H", 0.8333, 0.0, 0.2553], ["H", 0.6667, 0.1667, 0.2553], ["H", 0.8333, 0.5, 0.2553], ["H", 0.0, 0.8333, 0.2553], ["H", 0.0, 0.3333, 0.2553], ["O", 0.6155, 0.9244, 0.7751], ["Y", 0.6271, 0.1748, 0.8652], ["Y", 0.4882, 0.2625, 0.7404], ["O", 0.4234, 0.1943, 0.8718], ["Y", 0.1927, 0.0109, 0.8649], ["O", 0.916, 0.8369, 0.7069], ["N", 0.4471, 0.6806, 0.8627], ["B", 0.8283, 0.5513, 0.7575], ["O", 0.2285, 0.1829, 0.7333], ["O", 0.8765, 0.3779, 0.7799], ["Y", 0.2036, 0.6807, 0.9316], ["O", 0.4722, 0.8575, 0.6847], ["O", 0.7773, 0.8333, 0.7623], ["O", 0.9147, 0.1647, 0.7607], ["Y", 0.8409, 0.9976, 0.865], ["O", 0.6078, 0.9434, 0.8769], ["O", 0.632, 0.1735, 0.7497], ["N", 0.2712, 0.9827, 0.6714], ["O", 0.1397, 0.8302, 0.8972], ["B", 0.7018, 0.6897, 0.8363], ["B", 0.491, 0.2029, 0.8015], ["O", 0.3442, 0.6774, 0.629], ["N", 0.2969, 0.9934, 0.7267], ["O", 0.0189, 0.822, 0.8409], ["Y", 0.9544, 0.6421, 0.8721], ["O", 0.4205, 0.7927, 0.908], ["B", 0.3739, 0.6836, 0.8397], ["O", 0.8542, 0.701, 0.9667], ["O", 0.2982, 0.6831, 0.8187], ["Y", 0.0118, 0.8664, 0.6604], ["O", 0.1596, 0.825, 0.963], ["Y", 0.0535, 0.7611, 0.7289], ["O", 0.4663, 0.425, 0.7141], ["N", 0.2427, 0.5868, 0.7505], ["Y", 0.4835, 0.3406, 0.6605], ["O", 0.0903, 0.9599, 0.757], ["Y", 0.605, 0.982, 0.9315], ["O", 0.9766, 0.2059, 0.8928], ["O", 0.0125, 0.5077, 0.632], ["Y", 0.8334, 0.401, 0.9259], ["N", 0.4835, 0.4927, 0.6318], ["O", 0.2095, 0.3356, 0.8721], ["N", 0.6619, 0.821, 0.9629], ["Y", 0.037, 0.3398, 0.6593], ["O", 0.8404, 0.6165, 0.9139], ["B", 0.118, 0.215, 0.8878], ["O", 0.8227, 0.3134, 0.6814], ["O", 0.4891, 0.427, 0.9129], ["Y", 0.9615, 0.8739, 0.7985], ["O", 0.0016, 0.0007, 0.9665], ["Y", 0.4503, 0.2156, 0.9291], ["Y", 0.2516, 0.4074, 0.7188], ["B", 0.3538, 0.045, 0.6964], ["O", 0.0565, 0.525, 0.8992], ["O", 0.6598, 0.8551, 0.6322], ["O", 0.4587, 0.003, 0.6312], ["Y", 0.0957, 0.5441, 0.7913], ["O", 0.6754, 0.5667, 0.6786], ["O", 0.8674, 0.6854, 0.6308], ["B", 0.3188, 0.0076, 0.6402], ["O", 0.2607, 0.5326, 0.6815], ["O", 0.7534, 0.8234, 0.8289], ["Y", 0.7599, 0.1474, 0.7929], ["O", 0.3348, 0.1426, 0.6287], ["O", 0.8499, 0.5294, 0.7284], ["O", 0.6303, 0.1793, 0.9139], ["N", 0.5284, 0.7161, 0.7442], ["N", 0.8157, 0.9062, 0.9154], ["Y", 0.0099, 0.3796, 0.8605], ["Y", 0.7728, 0.4667, 0.8107], ["O", 0.1712, 0.3405, 0.9653], ["Y", 0.5276, 0.9558, 0.7293], ["O", 0.0032, 0.0064, 0.6301], ["O", 0.3358, 0.6654, 0.9645], ["O", 0.3894, 0.1959, 0.786], ["Y", 0.9395, 0.0425, 0.7282], ["O", 0.9842, 0.5335, 0.8323], ["B", 0.7583, 0.8683, 0.9414], ["O", 0.739, 0.0475, 0.7091], ["B", 0.4895, 0.8041, 0.8823], ["O", 0.5003, 0.157, 0.6949], ["B", 0.3847, 0.6571, 0.7492], ["N", 0.6499, 0.3775, 0.9598], ["O", 0.1713, 0.3237, 0.629], ["Y", 0.0196, 0.1732, 0.9396], ["N", 0.1332, 0.1051, 0.9019], ["Y", 0.6589, 0.0797, 0.6636], ["O", 0.8021, 0.3832, 0.8751], ["O", 0.0361, 0.2563, 0.7045], ["B", 0.6453, 0.8264, 0.763], ["B", 0.0878, 0.2193, 0.8197], ["O", 0.0024, 0.5053, 0.9619], ["O", 0.4835, 0.008, 0.964], ["Y", 0.5096, 0.6692, 0.6582], ["Y", 0.4464, 0.4227, 0.8692], ["O", 0.315, 0.1633, 0.9654], ["O", 0.8166, 0.161, 0.8417], ["N", 0.0577, 0.0898, 0.829], ["N", 0.9429, 0.6589, 0.7754], ["Y", 0.657, 0.5803, 0.9408], ["O", 0.8376, 0.1734, 0.6317], ["N", 0.6034, 0.2214, 0.8166], ["O", 0.6798, 0.4847, 0.7649], ["N", 0.6674, 0.5579, 0.8437], ["Y", 0.0134, 0.856, 0.9323], ["Y", 0.6817, 0.6292, 0.7226], ["Y", 0.8488, 0.2879, 0.7284], ["O", 0.6579, 0.3365, 0.6328], ["O", 0.1096, 0.3476, 0.8143], ["O", 0.044, 0.6842, 0.6836], ["Y", 0.2535, 0.7385, 0.6645], ["B", 0.208, 0.049, 0.7397], ["O", 0.1924, 0.8665, 0.6276], ["Y", 0.8398, 0.51, 0.6624], ["O", 0.824, 0.1624, 0.9616]]}, "structure_after_r2scan": {"lattice_angstrom": [[9.228, 5.328, 0.0], [-9.228, 5.328, 0.0], [0.0, 0.0, 46.117]], "sites_fractional": [["Si", 0.0035, 0.4974, 0.5955], ["Si", 0.1685, 0.8333, 0.5912], ["Si", 0.001, 0.9999, 0.5953], ["Si", 0.17, 0.3299, 0.5938], ["Si", 0.3363, 0.6638, 0.5932], ["Si", 0.3324, 0.1618, 0.5925], ["Si", 0.4967, 0.4948, 0.5955], ["Si", 0.6677, 0.8363, 0.5963], ["Si", 0.4936, 0.9968, 0.5939], ["Si", 0.665, 0.331, 0.5957], ["Si", 0.8382, 0.667, 0.5955], ["Si", 0.835, 0.1646, 0.5952], ["C", 0.1673, 0.6644, 0.5809], ["C", 0.3334, 0.9983, 0.5785], ["C", 0.1674, 0.1632, 0.5802], ["C", 0.3338, 0.498, 0.5798], ["C", 0.5012, 0.8342, 0.5809], ["C", 0.5002, 0.3301, 0.5808], ["C", 0.6683, 0.667, 0.5829], ["C", 0.8342, 0.9992, 0.5814], ["C", 0.6655, 0.164, 0.5823], ["C", 0.8343, 0.4973, 0.5822], ["C", 0.0007, 0.8329, 0.5805], ["C", 0.0008, 0.3314, 0.5811], ["Si", 0.1663, 0.6654, 0.5396], ["Si", 0.3336, 0.9999, 0.5385], ["Si", 0.1666, 0.1658, 0.5396], ["Si", 0.3335, 0.4995, 0.5396], ["Si", 0.5007, 0.8338, 0.5399], ["Si", 0.5001, 0.333, 0.5399], ["Si", 0.6671, 0.6671, 0.5408], ["Si", 0.8334, 0.9996, 0.5403], ["Si", 0.6663, 0.1661, 0.5403], ["Si", 0.8332, 0.4992, 0.5404], ["Si", 0.9995, 0.8334, 0.5396], ["Si", 0.9999, 0.333, 0.5401], ["C", 0.1667, 0.5, 0.5261], ["C", 0.3333, 0.8333, 0.5261], ["C", 0.1667, 1.0, 0.5261], ["C", 0.3333, 0.3333, 0.5261], ["C", 0.5, 0.6667, 0.5261], ["C", 0.5, 0.1667, 0.5261], ["C", 0.6667, 0.5, 0.5261], ["C", 0.8333, 0.8333, 0.5261], ["C", 0.6667, 1.0, 0.5261], ["C", 0.8333, 0.3333, 0.5261], ["C", 0.0, 0.6667, 0.5261], ["C", 0.0, 0.1667, 0.5261], ["Si", 0.1667, 0.5, 0.485], ["Si", 0.3333, 0.8333, 0.485], ["Si", 0.1667, 1.0, 0.485], ["Si", 0.3333, 0.3333, 0.485], ["Si", 0.5, 0.6667, 0.485], ["Si", 0.5, 0.1667, 0.485], ["Si", 0.6667, 0.5, 0.485], ["Si", 0.8333, 0.8333, 0.485], ["Si", 0.6667, 1.0, 0.485], ["Si", 0.8333, 0.3333, 0.485], ["Si", 0.0, 0.6667, 0.485], ["Si", 0.0, 0.1667, 0.485], ["C", 0.1667, 0.6667, 0.4714], ["C", 0.3333, 0.0, 0.4714], ["C", 0.1667, 0.1667, 0.4714], ["C", 0.3333, 0.5, 0.4714], ["C", 0.5, 0.8333, 0.4714], ["C", 0.5, 0.3333, 0.4714], ["C", 0.6667, 0.6667, 0.4714], ["C", 0.8333, 0.0, 0.4714], ["C", 0.6667, 0.1667, 0.4714], ["C", 0.8333, 0.5, 0.4714], ["C", 0.0, 0.8333, 0.4714], ["C", 0.0, 0.3333, 0.4714], ["Si", 0.1667, 0.6667, 0.4304], ["Si", 0.3333, 0.0, 0.4304], ["Si", 0.1667, 0.1667, 0.4304], ["Si", 0.3333, 0.5, 0.4304], ["Si", 0.5, 0.8333, 0.4304], ["Si", 0.5, 0.3333, 0.4304], ["Si", 0.6667, 0.6667, 0.4304], ["Si", 0.8333, 0.0, 0.4304], ["Si", 0.6667, 0.1667, 0.4304], ["Si", 0.8333, 0.5, 0.4304], ["Si", 0.0, 0.8333, 0.4304], ["Si", 0.0, 0.3333, 0.4304], ["C", 1.0, 0.5, 0.4169], ["C", 0.1667, 0.8333, 0.4169], ["C", 0.0, 0.0, 0.4169], ["C", 0.1667, 0.3333, 0.4169], ["C", 0.3333, 0.6667, 0.4169], ["C", 0.3333, 0.1667, 0.4169], ["C", 0.5, 0.5, 0.4169], ["C", 0.6667, 0.8333, 0.4169], ["C", 0.5, 1.0, 0.4169], ["C", 0.6667, 0.3333, 0.4169], ["C", 0.8333, 0.6667, 0.4169], ["C", 0.8333, 0.1667, 0.4169], ["Si", 1.0, 0.5, 0.3758], ["Si", 0.1667, 0.8333, 0.3758], ["Si", 0.0, 0.0, 0.3758], ["Si", 0.1667, 0.3333, 0.3758], ["Si", 0.3333, 0.6667, 0.3758], ["Si", 0.3333, 0.1667, 0.3758], ["Si", 0.5, 0.5, 0.3758], ["Si", 0.6667, 0.8333, 0.3758], ["Si", 0.5, 1.0, 0.3758], ["Si", 0.6667, 0.3333, 0.3758], ["Si", 0.8333, 0.6667, 0.3758], ["Si", 0.8333, 0.1667, 0.3758], ["C", 0.1667, 0.6667, 0.3622], ["C", 0.3333, 0.0, 0.3622], ["C", 0.1667, 0.1667, 0.3622], ["C", 0.3333, 0.5, 0.3622], ["C", 0.5, 0.8333, 0.3622], ["C", 0.5, 0.3333, 0.3622], ["C", 0.6667, 0.6667, 0.3622], ["C", 0.8333, 0.0, 0.3622], ["C", 0.6667, 0.1667, 0.3622], ["C", 0.8333, 0.5, 0.3622], ["C", 0.0, 0.8333, 0.3622], ["C", 0.0, 0.3333, 0.3622], ["H", 0.1667, 0.6667, 0.339], ["H", 0.3333, 0.0, 0.339], ["H", 0.1667, 0.1667, 0.339], ["H", 0.3333, 0.5, 0.339], ["H", 0.5, 0.8333, 0.339], ["H", 0.5, 0.3333, 0.339], ["H", 0.6667, 0.6667, 0.339], ["H", 0.8333, 0.0, 0.339], ["H", 0.6667, 0.1667, 0.339], ["H", 0.8333, 0.5, 0.339], ["H", 0.0, 0.8333, 0.339], ["H", 0.0, 0.3333, 0.339], ["Si", 0.9987, 0.4994, 0.9983], ["Si", 0.1655, 0.8306, 0.9984], ["Si", 0.9981, 0.9965, 0.0012], ["Si", 0.1677, 0.339, 0.0001], ["Si", 0.3373, 0.675, 0.9986], ["Si", 0.3231, 0.1643, 0.9996], ["Si", 0.4983, 0.4999, 0.0083], ["Si", 0.6667, 0.8364, 0.0001], ["Si", 0.4961, 0.0048, 0.9996], ["Si", 0.6651, 0.3375, 0.9961], ["Si", 0.8368, 0.6693, 0.0007], ["Si", 0.8358, 0.1695, 0.9977], ["C", 0.1667, 0.6658, 0.0127], ["C", 0.329, 0.0003, 0.0134], ["C", 0.1623, 0.1686, 0.014], ["C", 0.3342, 0.5057, 0.0136], ["C", 0.5016, 0.8387, 0.0132], ["C", 0.4966, 0.3311, 0.013], ["C", 0.6669, 0.6682, 0.0138], ["C", 0.8329, 0.0016, 0.0132], ["C", 0.6677, 0.1708, 0.0114], ["C", 0.8322, 0.5001, 0.0126], ["C", 0.0018, 0.8333, 0.0143], ["C", 0.9993, 0.3348, 0.0132], ["Si", 0.1665, 0.6667, 0.0538], ["Si", 0.3317, 0.9993, 0.0542], ["Si", 0.1652, 0.1664, 0.0546], ["Si", 0.3326, 0.501, 0.0554], ["Si", 0.5002, 0.8349, 0.0542], ["Si", 0.4997, 0.3319, 0.055], ["Si", 0.6671, 0.6673, 0.0555], ["Si", 0.833, 0.0012, 0.0543], ["Si", 0.6678, 0.168, 0.0533], ["Si", 0.8335, 0.4992, 0.0538], ["Si", 0.0013, 0.8331, 0.0547], ["Si", 0.999, 0.3329, 0.054], ["C", 0.1667, 0.5, 0.0681], ["C", 0.3333, 0.8333, 0.0681], ["C", 0.1667, 1.0, 0.0681], ["C", 0.3333, 0.3333, 0.0681], ["C", 0.5, 0.6667, 0.0681], ["C", 0.5, 0.1667, 0.0681], ["C", 0.6667, 0.5, 0.0681], ["C", 0.8333, 0.8333, 0.0681], ["C", 0.6667, 1.0, 0.0681], ["C", 0.8333, 0.3333, 0.0681], ["C", 0.0, 0.6667, 0.0681], ["C", 0.0, 0.1667, 0.0681], ["Si", 0.1667, 0.5, 0.1092], ["Si", 0.3333, 0.8333, 0.1092], ["Si", 0.1667, 1.0, 0.1092], ["Si", 0.3333, 0.3333, 0.1092], ["Si", 0.5, 0.6667, 0.1092], ["Si", 0.5, 0.1667, 0.1092], ["Si", 0.6667, 0.5, 0.1092], ["Si", 0.8333, 0.8333, 0.1092], ["Si", 0.6667, 1.0, 0.1092], ["Si", 0.8333, 0.3333, 0.1092], ["Si", 0.0, 0.6667, 0.1092], ["Si", 0.0, 0.1667, 0.1092], ["C", 0.1667, 0.6667, 0.1229], ["C", 0.3333, 0.0, 0.1229], ["C", 0.1667, 0.1667, 0.1229], ["C", 0.3333, 0.5, 0.1229], ["C", 0.5, 0.8333, 0.1229], ["C", 0.5, 0.3333, 0.1229], ["C", 0.6667, 0.6667, 0.1229], ["C", 0.8333, 0.0, 0.1229], ["C", 0.6667, 0.1667, 0.1229], ["C", 0.8333, 0.5, 0.1229], ["C", 0.0, 0.8333, 0.1229], ["C", 0.0, 0.3333, 0.1229], ["Si", 0.1667, 0.6667, 0.1638], ["Si", 0.3333, 0.0, 0.1638], ["Si", 0.1667, 0.1667, 0.1638], ["Si", 0.3333, 0.5, 0.1638], ["Si", 0.5, 0.8333, 0.1638], ["Si", 0.5, 0.3333, 0.1638], ["Si", 0.6667, 0.6667, 0.1638], ["Si", 0.8333, 0.0, 0.1638], ["Si", 0.6667, 0.1667, 0.1638], ["Si", 0.8333, 0.5, 0.1638], ["Si", 0.0, 0.8333, 0.1638], ["Si", 0.0, 0.3333, 0.1638], ["C", 1.0, 0.5, 0.1773], ["C", 0.1667, 0.8333, 0.1773], ["C", 0.0, 0.0, 0.1773], ["C", 0.1667, 0.3333, 0.1773], ["C", 0.3333, 0.6667, 0.1773], ["C", 0.3333, 0.1667, 0.1773], ["C", 0.5, 0.5, 0.1773], ["C", 0.6667, 0.8333, 0.1773], ["C", 0.5, 1.0, 0.1773], ["C", 0.6667, 0.3333, 0.1773], ["C", 0.8333, 0.6667, 0.1773], ["C", 0.8333, 0.1667, 0.1773], ["Si", 1.0, 0.5, 0.2184], ["Si", 0.1667, 0.8333, 0.2184], ["Si", 0.0, 0.0, 0.2184], ["Si", 0.1667, 0.3333, 0.2184], ["Si", 0.3333, 0.6667, 0.2184], ["Si", 0.3333, 0.1667, 0.2184], ["Si", 0.5, 0.5, 0.2184], ["Si", 0.6667, 0.8333, 0.2184], ["Si", 0.5, 1.0, 0.2184], ["Si", 0.6667, 0.3333, 0.2184], ["Si", 0.8333, 0.6667, 0.2184], ["Si", 0.8333, 0.1667, 0.2184], ["C", 0.1667, 0.6667, 0.2321], ["C", 0.3333, 0.0, 0.2321], ["C", 0.1667, 0.1667, 0.2321], ["C", 0.3333, 0.5, 0.2321], ["C", 0.5, 0.8333, 0.2321], ["C", 0.5, 0.3333, 0.2321], ["C", 0.6667, 0.6667, 0.2321], ["C", 0.8333, 0.0, 0.2321], ["C", 0.6667, 0.1667, 0.2321], ["C", 0.8333, 0.5, 0.2321], ["C", 0.0, 0.8333, 0.2321], ["C", 0.0, 0.3333, 0.2321], ["H", 0.1667, 0.6667, 0.2553], ["H", 0.3333, 0.0, 0.2553], ["H", 0.1667, 0.1667, 0.2553], ["H", 0.3333, 0.5, 0.2553], ["H", 0.5, 0.8333, 0.2553], ["H", 0.5, 0.3333, 0.2553], ["H", 0.6667, 0.6667, 0.2553], ["H", 0.8333, 0.0, 0.2553], ["H", 0.6667, 0.1667, 0.2553], ["H", 0.8333, 0.5, 0.2553], ["H", 0.0, 0.8333, 0.2553], ["H", 0.0, 0.3333, 0.2553], ["O", 0.6086, 0.882, 0.7747], ["Y", 0.6143, 0.1188, 0.8661], ["Y", 0.485, 0.2233, 0.7405], ["O", 0.4079, 0.1347, 0.8689], ["Y", 0.1799, 0.9546, 0.8651], ["O", 0.9139, 0.8073, 0.707], ["N", 0.4413, 0.615, 0.8623], ["B", 0.8236, 0.5127, 0.7576], ["O", 0.2163, 0.1436, 0.7328], ["O", 0.8715, 0.333, 0.779], ["Y", 0.1752, 0.6337, 0.9316], ["O", 0.468, 0.8318, 0.6837], ["O", 0.7667, 0.7854, 0.7624], ["O", 0.9072, 0.1219, 0.7606], ["Y", 0.8149, 0.9337, 0.8667], ["O", 0.5819, 0.877, 0.8769], ["O", 0.628, 0.134, 0.7498], ["N", 0.2725, 0.9691, 0.671], ["O", 0.1292, 0.7768, 0.898], ["B", 0.6919, 0.6319, 0.8377], ["B", 0.4872, 0.1591, 0.802], ["O", 0.3471, 0.6674, 0.6284], ["N", 0.294, 0.9621, 0.7261], ["O", 0.0122, 0.7627, 0.8405], ["Y", 0.9474, 0.5844, 0.8728], ["O", 0.3835, 0.7173, 0.9052], ["B", 0.3743, 0.6151, 0.8381], ["O", 0.8351, 0.6828, 0.966], ["O", 0.3057, 0.6123, 0.8157], ["Y", 0.0138, 0.8525, 0.6601], ["O", 0.1566, 0.8147, 0.9629], ["Y", 0.0484, 0.7273, 0.7287], ["O", 0.4645, 0.3852, 0.7137], ["N", 0.2345, 0.54, 0.75], ["Y", 0.4844, 0.3265, 0.6597], ["O", 0.0884, 0.9216, 0.7579], ["Y", 0.54, 0.8977, 0.9336], ["O", 0.9592, 0.1417, 0.8941], ["O", 0.0139, 0.4977, 0.6318], ["Y", 0.8243, 0.3377, 0.9284], ["N", 0.4822, 0.4789, 0.6316], ["O", 0.1926, 0.2708, 0.8729], ["N", 0.6661, 0.829, 0.963], ["Y", 0.0333, 0.322, 0.659], ["O", 0.8479, 0.5665, 0.9147], ["B", 0.0979, 0.1496, 0.8882], ["O", 0.8209, 0.293, 0.6816], ["O", 0.4869, 0.374, 0.9111], ["Y", 0.9522, 0.8223, 0.7988], ["O", 0.996, 0.9854, 0.9657], ["Y", 0.4535, 0.1734, 0.9331], ["Y", 0.251, 0.3756, 0.7172], ["B", 0.3547, 0.0189, 0.6963], ["O", 0.0474, 0.462, 0.9007], ["O", 0.6576, 0.8475, 0.6322], ["O", 0.4604, 0.9956, 0.6308], ["Y", 0.0903, 0.4879, 0.7915], ["O", 0.6727, 0.5468, 0.6784], ["O", 0.8672, 0.6738, 0.6308], ["B", 0.3202, 0.9969, 0.64], ["O", 0.26, 0.5088, 0.6811], ["O", 0.7429, 0.765, 0.8298], ["Y", 0.7533, 0.1015, 0.7929], ["O", 0.3344, 0.1332, 0.6287], ["O", 0.8441, 0.4974, 0.7279], ["O", 0.6123, 0.1136, 0.9143], ["N", 0.5202, 0.6792, 0.7427], ["N", 0.7793, 0.813, 0.9137], ["Y", 0.9941, 0.3165, 0.8617], ["Y", 0.7697, 0.4202, 0.8103], ["O", 0.1805, 0.3554, 0.9652], ["Y", 0.5264, 0.9202, 0.7284], ["O", 0.002, 0.995, 0.6305], ["O", 0.3506, 0.6896, 0.9635], ["O", 0.3874, 0.1547, 0.7862], ["Y", 0.9436, 0.0129, 0.7277], ["O", 0.9784, 0.4753, 0.8327], ["B", 0.7435, 0.8297, 0.9402], ["O", 0.7383, 0.0169, 0.7079], ["B", 0.4673, 0.7361, 0.8815], ["O", 0.5036, 0.1238, 0.6956], ["B", 0.3767, 0.6162, 0.7491], ["N", 0.6502, 0.3461, 0.9591], ["O", 0.1693, 0.3165, 0.6284], ["Y", 0.049, 0.1705, 0.9412], ["N", 0.1159, 0.0432, 0.9028], ["Y", 0.657, 0.0559, 0.663], ["O", 0.7933, 0.3254, 0.8769], ["O", 0.0332, 0.2278, 0.7037], ["B", 0.6371, 0.783, 0.7626], ["B", 0.0733, 0.1594, 0.8208], ["O", 0.9959, 0.4931, 0.9627], ["O", 0.4805, 0.0075, 0.9644], ["Y", 0.5109, 0.6562, 0.6578], ["Y", 0.4324, 0.3572, 0.8682], ["O", 0.3059, 0.1632, 0.9649], ["O", 0.8, 0.1019, 0.8427], ["N", 0.0428, 0.0301, 0.8302], ["N", 0.9375, 0.615, 0.7759], ["Y", 0.6639, 0.5436, 0.9351], ["O", 0.8348, 0.1651, 0.631], ["N", 0.6005, 0.1768, 0.8168], ["O", 0.6746, 0.4422, 0.7651], ["N", 0.6613, 0.5003, 0.8446], ["Y", 0.0053, 0.8266, 0.9319], ["Y", 0.6767, 0.5929, 0.7228], ["Y", 0.8444, 0.2513, 0.728], ["O", 0.6592, 0.3292, 0.632], ["O", 0.0921, 0.2861, 0.815], ["O", 0.0435, 0.6636, 0.6833], ["Y", 0.2498, 0.7183, 0.6634], ["B", 0.2034, 0.0126, 0.7399], ["O", 0.1932, 0.8566, 0.6273], ["Y", 0.8389, 0.4926, 0.6619], ["O", 0.8528, 0.1743, 0.9616]]}, "definitions": "The barrier for holes is the channel's valence edge less the insulator's, and that for electrons is the insulator's conduction edge less the channel's. By our own rule, the glass's valence edge passes over one filled level for every 20 anions, which in oxides usually puts it 0.2 to 0.7 eV under the highest, and with nitrogen can put it further. Its conduction edge passes over up to as many empty levels that are spread over fewer than ten atoms.", "run_times": ["r²SCAN and HSE06 on the channel's crystal (8 atoms): 8 s on 16 vCPUs (Intel Xeon).", "melt, quench and vibrations of the glass with PET-MAD, 6 runs (111 atoms): 1,964 to 2,758 s each on 4 vCPUs (AMD EPYC).", "r²SCAN relaxation of the glass in the DFT code, 6 runs (111 atoms): 169 to 713 s each on 16 vCPUs (Intel Xeon).", "levels of the glass in the DFT code, once with HSE06 and twice with dielectric-dependent PBE0, 6 runs (111 atoms): 288 to 372 s each on 16 vCPUs (Intel Xeon).", "melt and quench of the insulator on the channel with PET-MAD, 10 runs (283 atoms): 841 to 4,399 s each on 16 vCPUs (AMD EPYC, Intel Xeon).", "r²SCAN relaxation of the stack in the DFT code, 10 runs (379 atoms): 277 to 618 s each on 16 vCPUs (Intel Xeon)."]}